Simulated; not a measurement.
{"formula": "Ba2ZnSb", "space_group": "Amm2", "property": "Mössbauer parameters", "of": {"nucleus": "121Sb"}, "method": {"name": "r²SCAN+rVV10", "program": "dft", "known_error": "In our tests its isomer shifts missed 16 measured ones by 0.5 mm/s on average, and its quadrupole couplings missed 83 measured ones of various elements, three of them Sb's, by 10% in the median."}, "notes": ["The parameters are for atoms at rest. Velocities are for the γ ray of 37.13 keV. The coupling is eQVzz, for the ground level's tabulated quadrupole moment Q of −543 mb (Stone, IAEA, INDC(NDS)-0833, 2021).", "The hyperfine field rests on the calculated magnetic order, leaves out its orbital and dipolar parts, and isn't given as a value. At Sb in Pd₂MnSb it was 15% too large (Phys. Rev. C 13, OSTI 7362589).", "The isomer shift is against InSb, from the density at the nucleus by a straight line that is fitted to the measured shifts of 16 sites. In our tests that line put InSb itself at +0.47 mm/s, and not at zero. How well it ranks similar crystals hasn't been tested.", "Spin–orbit coupling is left out, which can move the gradients at and beside Sb. In our tests it moved some heavy elements' by next to nothing, and Bi's in Bi₂Se₃ by over half.", "The gradients are those of the magnetic state, whose order, uneven filling of the orbitals or slight distortion can give a site a gradient or an asymmetry that the structure's symmetry forbids.", "The remaining notes are on the crystal's structure and ground state.", "r²SCAN+rVV10 can give a metal moments that are too large, or that the real one lacks, and can choose the wrong order."], "caution": "The crystal's structure or ground state is in some doubt; see the notes after the results.", "structure": {"cell": {"a": 4.708, "b": 4.989, "c": 12.551}, "sites": [["Ba", "2a", 0, 0, 0], ["Ba", "2b", 0.5, 0, 0.2757], ["Zn", "2a", 0, 0, 0.7127], ["Sb", "2b", 0.5, 0, 0.5692]], "relaxed_in": "r²SCAN+rVV10", "starting_structure": "a calculated one from the Alexandria database"}, "values": {"sites": {"Sb": {"isomer_shift_mm_per_s": 0.96, "quadrupole_coupling_mm_per_s": 4.83, "Vzz_1e21_V_per_m2": -11.0, "asymmetry": 0.52, "Vzz_axis": "along b", "contact_hyperfine_field_T": null}}}, "ground_state": {"method": "r²SCAN+rVV10", "program": "dft", "energy_above_hull_meV_per_atom": 135, "magnetic_order": "ferromagnetic", "kind_of_order_is_decided_in_this_method": false}, "notes_on_the_results": {"notes": ["At Sb the calculation gives a contact hyperfine field of +0.6 T, counted as positive along the crystal's net spin moment.", "By Löwdin's projections, Sb's valence shell holds 1.56 s and 4.08 p electrons, of which the p orbital along the axis of Vzz holds 1.36 electrons, and the two across it 1.36 each on average. These counts move charge from anions to cations, so they compare only between sites with like neighbours, and to about 0.03 electron. In our tests an imbalance of under 0.2 electron followed the gradient poorly. In a few test crystals an s electron was worth about −19 mm/s of shift, and a p electron +1.", "The remaining notes are on the crystal's structure and ground state.", "The magnetic order is undecided, since no order with opposed spins was tried."]}, "run_times": {"this_property": ["r²SCAN+rVV10 single point with electric field gradients, 2 runs (4 atoms, spin-polarised): 85 s (2,646 k-points) and 3.3 min (6,912 k-points) on 16 vCPUs (Intel Xeon).", "r²SCAN+rVV10 single point (4 atoms, 1,440 k-points, spin-polarised): 42 s on 16 vCPUs (AMD EPYC).", "Together these used 86 vCPU-minutes."]}}